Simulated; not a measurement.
{"formula": "Fe5Ni2Pt", "space_group": "I4/mmm", "property": "electric field gradients and quadrupole couplings", "method": {"name": "r²SCAN", "program": "our DFT code", "known_error": "These runs use our DFT code's usual PAW data, as the ground state did."}, "notes": ["The gradients are for atoms at rest. Vzz is the tensor's principal value of largest size. A coupling is the size of eQVzz/h, for the isotope's tabulated quadrupole moment Q (Stone, IAEA, INDC(NDS)-0833, 2021). A site's number counts its element's sites in the structure's order.", "Spin–orbit coupling is left out, which can move the gradients at and beside Pt. In our tests it moved some heavy elements' by next to nothing, and Bi's in Bi₂Se₃ by over half.", "We haven't compared a gradient at Pt with measurement, so the known error doesn't cover it.", "The gradients are those of the magnetic state, whose order, uneven filling of the orbitals or slight distortion can give a site a gradient or an asymmetry that the structure's symmetry forbids. Where it makes a site's atoms differ, the largest is given. An NQR line leaves out the hyperfine field of that order, which would split it.", "The remaining notes are on the crystal's structure and ground state.", "r²SCAN puts the magnetic metals Cr, Fe and Co too low in energy beside many of their compounds, so one that has been made can seem unstable, most of all where that element is among its competing phases.", "r²SCAN can give a metal moments that are too large, or that the real one lacks, and can choose the wrong order."], "caution": "Some of these results are doubtful; see the notes after them.", "structure": {"cell": {"a": 3.597, "c": 15.031}, "sites": [["Fe", "2a", 0, 0, 0], ["Fe", "8g", 0, 0.5, 0.1344], ["Ni", "4e", 0, 0, 0.2505], ["Pt", "2b", 0, 0, 0.5]], "relaxed_in": "r²SCAN", "starting_structure": "a calculated one from the Alexandria database"}, "values": {"sites": {"Fe1": {"Vzz_1e21_V_per_m2": 1.6, "asymmetry": 0.0}, "Fe2": {"Vzz_1e21_V_per_m2": 2.58, "asymmetry": 0.19}, "Ni": {"Vzz_1e21_V_per_m2": -0.73, "asymmetry": 0.0, "isotope": "61Ni", "quadrupole_coupling_size_MHz": 2.87, "highest_NQR_line_MHz": 1.44}, "Pt": {"Vzz_1e21_V_per_m2": 1.98, "asymmetry": 0.0, "Vzz_axis": "along c"}}}, "ground_state": {"method": "r²SCAN", "program": "our DFT code", "energy_above_hull_meV_per_atom": 29, "magnetic_order": "ferromagnetic"}, "notes_on_the_results": {"notes": ["At Pt, a coarser mesh of k-points changes the gradient by 5%.", "By Löwdin's projections in our DFT code, Pt's d orbitals hold 9.05 electrons, and dxy + dx²−y² − (dxz + dyz)/2 − dz² is +0.04, with z along the axis of Vzz. These counts move charge from anions to cations, so they compare only between sites with like neighbours, and to about 0.03 electron. A positive imbalance makes Vzz more positive, but uneven p orbitals, which aren't counted, often outweigh it.", "The gradient at Pt is what is left of large parts that cancel.", "The gradient at Ni is less sure than the known error says. In our repeats of gradients over 0.3 × 10²¹ V/m² that passed our other checks, our DFT code's and VASP's sizes differed by over a quarter at 17 of 48 sites of Ni, against 4% of the sites of most other elements.", "At Fe1, Fe2 and Ni, a coarser mesh of k-points may change the gradient by up to a quarter, or by 0.04 × 10²¹ V/m² where it is small."]}, "run_times": {"this_property": ["Our DFT code, r²SCAN single point with electric field gradients (8 atoms, 4,096 k-points, spin-polarised): 97 s on 16 vCPUs (Intel Xeon).", "Our DFT code, r²SCAN single point with electric field gradients on a coarser k-mesh as a check (8 atoms, 1,944 k-points, spin-polarised): 2.7 min on 4 vCPUs (Intel Xeon).", "Our DFT code, r²SCAN single point (8 atoms, 1,125 k-points, spin-polarised): 93 s on 4 vCPUs (AMD EPYC).", "Together these used 43 vCPU-minutes."]}}